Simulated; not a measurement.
{"formula": "Ti5TaN6", "space_group": "C2/m", "property": "plasma frequency and Fermi velocity", "method": {"name": "r²SCAN", "program": "The DFT code and BoltzTraP2 26.3.1", "known_error": "In our tests on 28 metals, its plasma frequencies missed the measured ones by 13% in the median and were mostly too high, most of all in the magnets Fe and FeSn, at 1.7 and 2.6 times the measured."}, "notes": ["BoltzTraP2 interpolated the bands from 4069 irreducible k-points. The sums over the Fermi surface are at 300 K, without spin–orbit coupling. The plasma frequency is Drude's, unscreened. All electrons are taken to have one mean free path λ, which isn't calculated. Correlations that make electrons heavier are left out."], "values": {"plasma_frequency_eV": 7.57, "rms_fermi_velocity_1e5_m_per_s": 7.13, "resistivity_times_mean_free_path_1e-16_ohm_m2": 6.36, "lowest_plasma_frequency_eV": 7.37, "highest_plasma_frequency_eV": 7.74, "resistivity_times_mean_free_path_along_best_axis_1e-16_ohm_m2": 6.11, "resistivity_times_mean_free_path_along_worst_axis_1e-16_ohm_m2": 6.6}, "structure": {"cell": {"a": 5.222, "b": 9.048, "c": 5.221, "beta": 109.46}, "sites": [["Ti", "2a", 0, 0, 0], ["Ti", "4g", 0, 0.3307, 0], ["Ti", "4h", 0, 0.1662, 0.5], ["Ta", "2d", 0, 0.5, 0.5], ["N", "4i", 0.2485, 0, 0.753], ["N", "8j", 0.2484, 0.1679, 0.2492]], "relaxed_in": "r²SCAN", "starting_structure": "a calculated one from the Alexandria database"}, "ground_state": {"method": "r²SCAN", "program": "dft", "energy_above_hull_meV_per_atom": 39, "magnetic_order": "none"}, "notes_on_the_results": {"notes": ["The plasma frequency is 7.74 eV at 34° from the normal to the ab plane, 7.60 along b and 7.37 at 34° from a, with a root mean square of 7.57.", "The resistivity times λ is 6.11 × 10⁻¹⁶ Ω m² at 33° from the normal to the ab plane, 6.38 along b and 6.60 at 33° from a, with a harmonic mean of 6.36."]}, "run_times": {"this_property": ["r²SCAN single point with band energies, 9 runs (12 atoms, 448 k-points): from 10 s (bands at 183 k-points) to 22 s (bands at 1,356 k-points) on 16 vCPUs, summing to 2.5 min.", "BoltzTraP2, band interpolation and Boltzmann transport, 3 runs (12 atoms, 8 bands): from 9 s (183 irreducible k-points) to 15 s (1,241 irreducible k-points) on 4 vCPUs (AMD EPYC), summing to 35 s.", "BoltzTraP2, band interpolation and Boltzmann transport (12 atoms, 8 bands, 4,069 irreducible k-points): 49 s on 32 vCPUs (AMD EPYC).", "Together these used 69 vCPU-minutes."]}}